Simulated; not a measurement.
{"formula": "KFeAlF6", "space_group": "C2/c", "property": "Bader charges", "method": {"name": "r²SCAN+U (U = 2.5 eV on Fe), with Bader's analysis of the density", "program": "our DFT code", "known_error": "In our tests on over 100 crystals, our DFT code's and VASP's mean charges of an element differed by 0.01 e in the median, and by about 0.3 e at most, in perchlorates, where our DFT code's match a calculation with all the electrons."}, "notes": ["A Bader charge is not an oxidation state: in a salt it's usually smaller, and in an alloy it also counts how the atoms share the space.", "Our own script averages the atoms' charges, and gives any maximum of the density on a bond between two like atoms of a non-metal or metalloid to those atoms.", "The remaining notes are on the crystal's structure and ground state.", "The crystal's structure is within 0.1 Å of space group P-31c.", "In our tests on five chlorides and bromides, the gap in r²SCAN with a U was up to 1.5 eV too narrow. We have tested no fluoride, whose gap may be several eV too narrow.", "r²SCAN+U can choose the wrong magnetic order, or give one to a crystal that really has none.", "With a U, an order of the d orbitals can distort a crystal far more than it really does."], "caution": "The crystal's structure or ground state is in some doubt; see the notes after the results.", "values": {"mean_charges_e": {"K": 0.92, "Fe": 1.6, "Al": 2.63, "F": -0.86}, "mean_basin_volumes_Å3": {"K": 20.4, "Fe": 10.3, "Al": 3.0, "F": 15.6}}, "structure": {"cell": {"a": 5.246, "b": 9.124, "c": 11.172, "beta": 90.02}, "sites": [["K", "4a", 0, 0, 0], ["Fe", "4e", 0, 0.3337, 0.25], ["Al", "4e", 0, 0.6668, 0.25], ["F", "8f", 0.1223, 0.4821, 0.6583], ["F", "8f", 0.1563, 0.1989, 0.6568], ["F", "8f", 0.212, 0.1774, 0.1598]], "relaxed_in": "r²SCAN+U (U = 2.5 eV on Fe)", "starting_structure": "a calculated one from the Alexandria database"}, "ground_state": {"method": "r²SCAN+U", "program": "our DFT code", "energy_above_hull_meV_per_atom": 16, "magnetic_order": "ferromagnetic", "kind_of_order_is_decided_in_this_method": false}, "notes_on_the_results": {"notes": ["The basins leave out 5% of the cell, where the density is under 0.001 electrons per bohr³.", "The remaining notes are on the crystal's structure and ground state.", "The crystal's relaxation began in space group P-31c with 18 atoms in the primitive cell, and didn't keep that symmetry.", "The magnetic order is undecided, since the lowest states are too close to rank with confidence."]}, "run_times": {"this_property": ["Our DFT code, r²SCAN+U single point with Bader charges (18 atoms, 147 k-points, spin-polarised): 53 s on 16 vCPUs (Intel Xeon)."]}}